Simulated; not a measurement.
{"formula": "CaO", "space_group": "P6_3/mmc", "property": "Bader charges", "method": {"name": "r²SCAN, with Bader's analysis of the density", "program": "our DFT code", "known_error": "In our tests on over 100 crystals, our DFT code's and VASP's mean charges of an element differed by 0.01 e in the median, and by about 0.3 e at most, in perchlorates, where our DFT code's match a calculation with all the electrons."}, "notes": ["A Bader charge is not an oxidation state: in a salt it's usually smaller, and in an alloy it also counts how the atoms share the space.", "Our own script averages the atoms' charges, and gives any maximum of the density on a bond between two like atoms of a non-metal or metalloid to those atoms.", "The remaining notes are on the crystal's structure and ground state.", "The gap in r²SCAN is typically 20 to 30% too narrow, by our tests."], "values": {"mean_charges_e": {"Ca": 1.52, "O": -1.52}, "mean_basin_volumes_Å3": {"Ca": 11.8, "O": 15.8}}, "structure": {"cell": {"a": 3.358, "c": 45.159}, "sites": [["Ca", "2a", 0, 0, 0], ["Ca", "2c", "1/3", "2/3", 0.25], ["Ca", "4e", 0, 0, 0.1256], ["Ca", "4f", "1/3", "2/3", 0.0628], ["Ca", "4f", "1/3", "2/3", 0.6872], ["O", "4e", 0, 0, 0.218], ["O", "4f", "1/3", "2/3", 0.1564], ["O", "4f", "1/3", "2/3", 0.5308], ["O", "4f", "1/3", "2/3", 0.5948]], "relaxed_in": "r²SCAN", "starting_structure": "a guess, made by putting other elements into another crystal's structure, and relaxing or resizing it with learned potentials"}, "ground_state": {"method": "r²SCAN", "program": "our DFT code", "energy_above_hull_meV_per_atom": 54, "magnetic_order": "none"}, "notes_on_the_results": {"notes": ["The remaining notes are on the crystal's structure and ground state.", "The crystal's relaxation began in space group Cmcm with 32 atoms in the primitive cell, and ended within 0.03 Å of the higher symmetry of space group P6_3/mmc.", "The crystal lies 54 meV per atom above another structure of this formula, a measured one (COD 9006712) in space group Fm-3m."]}, "run_times": {"this_property": ["Our DFT code, r²SCAN single point with Bader charges (32 atoms, 121 k-points): 21 s on 16 vCPUs (AMD EPYC)."]}}